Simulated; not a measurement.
{"formula": "C7H6K3N3O4PbS3", "space_group": "P2_1/m", "property": "orbital make-up of the electronic states", "method": {"name": "r²SCAN+rVV10, with Löwdin's projections of the states", "program": "our DFT code", "known_error": "In our tests on 61 crystals, our DFT code and VASP agreed within 0.05 eV on a centre and 1 point on a share nine times in ten, but another choice of orbitals often changes a share by 10 to 60% of itself, and typically moves a centre by 0.1 eV, or by 0.3 for an early metal's d and 0.7 for a metal's p."}, "notes": ["Our DFT code projects the states on free atoms' orbitals, made orthogonal by Löwdin's method, and our own script averages over energy, so counts and shares are approximate.", "A shell's centre is the mean energy of the middle 80% of its filled states, over all its element's atoms, and its marks are the means around their 10% and 90% points. Its count includes its share of the bonds, so a formally empty shell has one too.", "What a shell has below the lowest energy that is counted, as in the 2s bands of N, O and F, is left out, so its count can be short.", "Energies are from the valence-band top, and states are counted down to −12 eV, or −17 for K 3p and Pb 6s. A shell may have gaps between its marks, so its centre is a mean and needn't be a level. Weight in a distant band can pull a mark far out, and the centre too.", "The shares of the highest filled and the lowest empty state are means over any states that are degenerate with them. Those within 0.3 eV can differ, since a flatter band nearby can outweigh that state.", "The rest of the states lies in shells that aren't named, such as most elements' outer s, or in no orbital, as between the atoms. Most metals' empty p shells aren't projected on, so their neighbours' counts and shares take in part of that weight.", "These states are calculated without spin–orbit coupling, which would split Pb 6p.", "The remaining notes are on the crystal's structure and ground state.", "The gap in r²SCAN+rVV10 is typically 20 to 30% too narrow, by our tests.", "With spin–orbit coupling a gap in r²SCAN+rVV10 is usually too narrow, so it needn't be nearer the real one than the gap without."], "caution": "The crystal's structure or ground state is in some doubt; see the notes after the results.", "values": {"filled_shells": {"K 3p": {"electrons_per_atom": 6.0, "centre_eV": -11.97, "lower_mark_eV": -12.1, "upper_mark_eV": -11.8}, "Pb 6s": {"electrons_per_atom": 1.9, "centre_eV": -5.81, "lower_mark_eV": -8.6, "upper_mark_eV": -0.9}, "Pb 6p": {"electrons_per_atom": 1.0, "centre_eV": -2.89, "lower_mark_eV": -6.7, "upper_mark_eV": -1.0}, "C 2p": {"electrons_per_atom": 2.3, "centre_eV": -4.61, "lower_mark_eV": -6.5, "upper_mark_eV": -3.0}, "O 2p": {"electrons_per_atom": 4.7, "centre_eV": -3.52, "lower_mark_eV": -7.2, "upper_mark_eV": -1.2}, "N 2p": {"electrons_per_atom": 3.7, "centre_eV": -2.9, "lower_mark_eV": -4.7, "upper_mark_eV": -0.3}, "H 1s": {"electrons_per_atom": 0.6, "centre_eV": -4.84, "lower_mark_eV": -7.3, "upper_mark_eV": -3.3}, "S 3p": {"electrons_per_atom": 4.3, "centre_eV": -1.77, "lower_mark_eV": -5.9, "upper_mark_eV": -0.2}}, "shares_within_0.3_eV_of_the_valence_band_top_percent": {"S 3p": 63, "N 2p": 23, "O 2p": 6, "Pb 6s": 4, "C 2p": 1, "Pb 6p": 1, "the rest": 2}, "shares_within_0.3_eV_of_the_conduction_band_bottom_percent": {"Pb 6p": 42, "C 2p": 22, "S 3p": 8, "N 2p": 8, "O 2p": 4, "H 1s": 1, "the rest": 14}, "shares_of_the_highest_filled_state_percent": {"S 3p": 54, "O 2p": 16, "N 2p": 15, "Pb 6s": 9, "C 2p": 3, "Pb 6p": 1, "the rest": 1}, "shares_of_the_lowest_empty_state_percent": {"Pb 6p": 43, "C 2p": 19, "N 2p": 10, "S 3p": 10, "O 2p": 3, "the rest": 15}}, "structure": {"cell": {"a": 6.183, "b": 18.897, "c": 7.53, "beta": 106.69}, "sites": [["K", "2e", 0.2671, 0.25, 0.0715], ["K", "4f", 0.3692, 0.0925, 0.3952], ["Pb", "2e", 0.9353, 0.25, 0.4477], ["C", "2e", 0.4892, 0.25, 0.6196], ["C", "4f", 0.0533, 0.5784, 0.3389], ["C", "4f", 0.2074, 0.6362, 0.8236], ["C", "4f", 0.2419, 0.5691, 0.9342], ["O", "4f", 0.0117, 0.6648, 0.7777], ["O", "4f", 0.3672, 0.6622, 0.7724], ["N", "2e", 0.3583, 0.25, 0.4692], ["N", "4f", 0.2157, 0.5438, 0.3988], ["H", "4f", 0.1011, 0.5588, 0.99], ["H", "4f", 0.2571, 0.5254, 0.8431], ["H", "4f", 0.3989, 0.5721, 0.0465], ["S", "2e", 0.6656, 0.25, 0.824], ["S", "4f", 0.1757, 0.1256, 0.744]], "relaxed_in": "r²SCAN+rVV10", "starting_structure": "a measured one from the Crystallography Open Database"}, "ground_state": {"method": "r²SCAN+rVV10", "program": "our DFT code", "energy_above_hull_meV_per_atom": 142, "magnetic_order": "none"}, "notes_on_the_results": {"notes": ["The highest energy at which K 3p holds most of the states is −11.81 eV, and the next band begins 3.15 eV above that.", "The remaining notes are on the crystal's structure and ground state.", "The ground state's band edges weren't searched for again with spin–orbit coupling, so its gap with that may be too wide."]}, "run_times": {"this_property": ["Our DFT code, r²SCAN+rVV10 single point with density of states (54 atoms, 60 k-points, 240-point k-mesh for the density of states): 2.3 min on 16 vCPUs (AMD EPYC)."]}}